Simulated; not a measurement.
{"formula": "Pd12Cu6Ga", "space_group": "R-3", "property": "orbital make-up of the electronic states", "method": {"name": "r²SCAN, with Löwdin's projections of the states", "program": "our DFT code", "known_error": "In our tests on 61 crystals, our DFT code and VASP agreed within 0.05 eV on a centre and 1 point on a share nine times in ten, but another choice of orbitals often changes a share by 10 to 60% of itself, and typically moves a centre by 0.1 eV, or by 0.3 for an early metal's d and 0.7 for a metal's p."}, "notes": ["Our DFT code projects the states on free atoms' orbitals, made orthogonal by Löwdin's method, and our own script averages over energy, so counts and shares are approximate.", "A shell's centre is the mean energy of the middle 80% of its filled states, over all its element's atoms, and its marks are the means around their 10% and 90% points. Its count includes its share of the bonds, so a formally empty shell has one too.", "Energies are from the Fermi level, and states are counted down to −12 eV, or −17 for Ga 4s and Ga 4p. A shell may have gaps between its marks, so its centre is a mean and needn't be a level. Weight in a distant band can pull a mark far out, and the centre too.", "Densities of states are of both spins, and are converged to about 5%, except beside narrow peaks and in dips. Those at the Fermi level are averaged over about 0.1 eV, so beside a steep edge they take in its tail.", "The rest of the states lies in shells that aren't named, such as most elements' outer s, or in no orbital, as between the atoms. Most metals' empty p shells aren't projected on, so their neighbours' counts and shares take in part of that weight."], "values": {"filled_shells": {"Pd 4d": {"electrons_per_atom": 9.4, "centre_eV": -2.65, "lower_mark_eV": -4.7, "upper_mark_eV": -0.6}, "Cu 3d": {"electrons_per_atom": 9.8, "centre_eV": -2.12, "lower_mark_eV": -3.7, "upper_mark_eV": -0.9}, "Ga 4s": {"electrons_per_atom": 1.1, "centre_eV": -7.12, "lower_mark_eV": -8.3, "upper_mark_eV": -1.9}, "Ga 4p": {"electrons_per_atom": 2.1, "centre_eV": -3.9, "lower_mark_eV": -5.7, "upper_mark_eV": -1.3}}, "states_at_the_fermi_level_per_eV_per_atom": 0.65, "mean_states_per_eV_per_atom_in_ranges_from_the_fermi_level": {"−1.5 to 0 eV": 1.74, "−0.3 to 0 eV": 0.92, "0 to 0.3 eV": 0.43, "0 to 1.5 eV": 0.31}, "shares_at_the_fermi_level_percent": {"Pd 4d": 79, "Cu 3d": 9, "Ga 4p": 1, "Ga 4s": 1, "the rest": 10}, "states_at_the_fermi_level_per_eV_per_atom_of_its_element": {"Pd 4d": 0.82, "Cu 3d": 0.18, "Ga 4s": 0.064, "Ga 4p": 0.17}}, "structure": {"cell": {"a": 11.741, "c": 6.624}, "sites": [["Pd", "18f", 0.0149, 0.1415, 0.666], ["Pd", "18f", 0.0682, 0.5605, 0.6708], ["Cu", "18f", 0.0347, 0.2813, 0.3318], ["Ga", "3a", 0, 0, 0]], "relaxed_in": "r²SCAN", "starting_structure": "a calculated one from the Alexandria database"}, "ground_state": {"method": "r²SCAN", "program": "our DFT code", "energy_above_hull_meV_per_atom": 33, "magnetic_order": "none"}, "notes_on_the_results": {"notes": ["Within 1.5 eV of the Fermi level the density of states, per eV and atom and averaged over about 0.1 eV, is highest (2.29) at the lower end of that range. Within 1.5 eV of the Fermi level it is lowest (0.21) at +1.15 eV."]}, "run_times": {"this_property": ["Our DFT code, r²SCAN single point with density of states (19 atoms, 7×7×7 k-mesh, 12×12×12 k-mesh for the density of states): 2.9 min on 16 vCPUs (Intel Xeon)."]}}